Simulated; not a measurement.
{"formula": "Co3SnO8", "space_group": "P6_3mc", "property": "refractive index and optical absorption", "method": {"name": "r²SCAN+U by independent particles, moved to HSE06's gap, without excitons, local fields, phonons or spin–orbit coupling", "program": "dft", "known_error": "We have no test on magnets, and in our tests on 54 other crystals with direct gaps over 1.2 eV, it missed the refractive index measured below the gap by 3% on average."}, "notes": ["In a magnet one shift for all transitions is crude, and those within an ion's own shell, which colour many such crystals, are missing.", "The onsets share the error of HSE06's gap. In our tests on 44 magnetic insulators of 3d metals, HSE06 missed the measured gap, mostly an edge of absorption, by 0.7 eV on average, and was usually too wide.", "The remaining notes are on the crystal's structure and ground state.", "In our tests on oxides, the gap in r²SCAN with a U missed measured ones by 0.5 eV on average, and was about as often too wide as too narrow.", "r²SCAN+U can choose the wrong magnetic order, or give one to a crystal that really has none."], "caution": "The crystal's structure or ground state is in some doubt; see the notes after the results.", "structure": {"cell": {"a": 5.61, "c": 9.236}, "sites": [["Co", "6c", 0.1675, 0.8325, 0], ["Sn", "2b", "1/3", "2/3", 0.2785], ["O", "2a", 0, 0, 0.105], ["O", "2b", "1/3", "2/3", 0.8937], ["O", "6c", 0.1571, 0.8429, 0.3959], ["O", "6c", 0.4838, 0.5162, 0.1129]], "relaxed_in": "r²SCAN+U (U = 2.3 eV on Co)", "starting_structure": "a calculated one from the Alexandria database"}, "values": {"refractive_index_at_long_wavelengths": 2.66, "electronic_permittivity": 7.06, "refractive_index_at_589_nm": 2.97, "refractive_index_at_589_nm_by_polarisation": {"across c": 3.08, "along c": 2.72}, "birefringence_at_long_wavelengths": 0.266, "birefringence_at_589_nm": 0.356, "abbe_number": null, "onset_of_direct_absorption_at_1_per_μm_eV": 2.57, "onset_above_band_gap_eV": 0.04, "onset_of_direct_absorption_at_10_per_μm_eV": 2.92, "direct_absorption_at_589_nm_per_μm": 0, "efficiency_of_an_ideal_solar_cell_0.5_μm_thick_by_direct_absorption_percent": 10.8}, "ground_state": {"method": "r²SCAN+U", "program": "dft", "energy_above_hull_meV_per_atom": 187, "magnetic_order": "ferromagnetic", "kind_of_order_is_decided_in_this_method": false}, "notes_on_the_results": {"notes": ["Every transition is moved up by 1.11 eV, which makes the least direct gap 2.57 eV, as in HSE06. The band gap in HSE06 is 2.54 eV, and without a phonon or the flip of a spin nothing is absorbed between the two.", "The transition across r²SCAN+U's least direct gap, at K, is weak: its Kane energy 2|p|²/m is 0.14 eV, as a mean over polarisations (0.21 across c and 0.00 along c). That is summed over the 2 transitions within about 0.03 eV of the lowest. The first transition at that point whose mean Kane energy is 1 eV or more lies 1.10 eV higher.", "Some polarisation reaches 1 per μm at 2.57 eV, and at 2.67 eV all of them do, a spread of 0.10 eV. By axis, it is first reached at 2.57 eV across c and 2.67 eV along c.", "Up to 10 eV, the mean ε₂, smoothed by 0.1 eV, has a peak of 9.9 at 4.3 eV.", "The mean index rises by 0.4354 from 656 to 486 nm, for an Abbe number of 4.5, which doesn't count, since the crystal absorbs at or near those wavelengths.", "Sunlight (AM1.5G) offers 5.8 mA/cm² above the band gap of 2.54 eV, of which a film 500 nm thick on a mirror, with no reflection at its front, absorbs 5.2. With only the radiative loss of a perfect absorber with that gap, a film's efficiency would be 10.8%.", "The remaining notes are on the crystal's structure and ground state.", "The magnetic order is undecided, since the lowest states are too close to rank with confidence."]}, "run_times": {"this_property": ["HSE06 single point with band energies, 2 runs (24 atoms, 48 k-points, spin-polarised): 1.8 min (bands at 1 k-point) and 2.6 min (bands at 4 k-points) on 16 vCPUs (AMD EPYC).", "r²SCAN+U single point with independent-particle optics (24 atoms, 192 k-points, 207 bands, k·p interpolation between the k-points, spin-polarised): 94 s on 16 vCPUs (AMD EPYC).", "r²SCAN+U single point with independent-particle optics (24 atoms, 192 k-points, 1 k-point for the optics, 60 empty bands, spin-polarised): 98 s on 16 vCPUs (AMD EPYC).", "Together these used 2.0 vCPU-hours."]}}